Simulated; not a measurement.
{"formula": "Li2Pb2WO6", "space_group": "P-3", "property": "effective masses", "method": {"name": "r²SCAN+rVV10 without spin–orbit coupling or phonons, as the bare bands' conductivity masses, averaged over each edge's carriers at 300 K", "program": "The DFT code and BoltzTraP2 26.3.1", "known_error": "In our tests against HSE06 with spin–orbit coupling, r²SCAN's mean masses were 8% off for the electrons of 12 semiconductors and 13% off for the holes of nine, which were mostly too light."}, "notes": ["A carrier's mass is the harmonic mean over directions.", "The distance to the next band is the least at one k-point, among the states within 0.1 eV of the edge.", "Spin–orbit coupling on its heavy atoms can change the masses markedly.", "Coordinates of k are in the reciprocal axes of the conventional cell.", "The remaining notes are on the crystal's structure and ground state.", "The gap in r²SCAN+rVV10 is typically 20 to 30% too narrow, by our tests."], "structure": {"cell": {"a": 5.158, "c": 7.054}, "sites": [["Li", "2d", "1/3", "2/3", 0.0731], ["Pb", "2d", "1/3", "2/3", 0.6561], ["W", "1a", 0, 0, 0], ["O", "6g", 0.0141, 0.3135, 0.8459]], "relaxed_in": "r²SCAN+rVV10", "starting_structure": "a calculated one from the Alexandria database"}, "values": {"electron_mass_mₑ": 0.67, "electron_masses_by_direction_mₑ": {"in the ab plane": 0.77, "along c": 0.53}, "electron_density_of_states_mass_mₑ": 1.2, "effective_density_of_conduction_states_at_300_K_per_cm3": 3.4e+19, "conduction_bottom_at": "near k = (0.34, 0.33, 0.08)", "distance_to_the_next_conduction_band_eV": 0.46, "hole_mass_mₑ": 1.3, "hole_masses_by_direction_mₑ": {"in the ab plane": 1.1, "along c": 1.6}, "hole_density_of_states_mass_mₑ": 1.2, "effective_density_of_valence_states_at_300_K_per_cm3": 3.4e+19, "valence_top_at": "Γ", "distance_to_the_next_valence_band_eV": 0.77}, "ground_state": {"method": "r²SCAN+rVV10", "program": "dft", "energy_above_hull_meV_per_atom": 91, "magnetic_order": "none"}, "run_times": {"this_property": ["r²SCAN+rVV10 single point with band energies, 2 runs (11 atoms, 72 k-points): 12 s (bands at 68 k-points) and 13 s (bands at 1 k-point) on 4 vCPUs (Intel Xeon).", "r²SCAN+rVV10 single point with band energies, 4 runs (11 atoms, 72 k-points): from 3 s (bands at 283 k-points) to 13 s (bands at 320 k-points) on 16 vCPUs, summing to 39 s.", "BoltzTraP2, band interpolation and Boltzmann transport (11 atoms, 2 bands, 565 irreducible k-points): 6 s on 4 vCPUs (AMD EPYC).", "Together these used 12 vCPU-minutes."]}}